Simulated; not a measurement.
{"formula": "BaVF6", "space_group": "P-1", "property": "quasiparticle band gap", "method": {"name": "G₀W₀ from r²SCAN, without phonons or spin–orbit coupling, but for the values that name the coupling", "program": "VASP 6.6.1", "known_error": "In our tests on 16 magnetic insulators of 3d metals, G₀W₀ from r²SCAN missed the measured gap, mostly an optical one, by 0.35 eV on average and by 1.1 at worst, and was usually too narrow. Our tests of G₀W₀ on magnets broadened the response by 0.4 eV, and not by 0.1 as here, and didn't use VASP's spectral method."}, "notes": ["The d orbitals of V are filled as in the ground state, but neither r²SCAN nor G₀W₀ has a U.", "The least direct gap is taken within one spin.", "Excitations within a partly filled d shell can absorb light far below this gap.", "VASP gives the quasiparticle levels, in the ground state's magnetic order, and our own scripts extrapolate them in k-points and basis and interpolate them between k-points.", "Coordinates of k are in the reciprocal axes of the conventional cell.", "The remaining notes are on the crystal's structure and ground state.", "r²SCAN+U can choose the wrong magnetic order, or give one to a crystal that really has none.", "A U can give moments to a compound with one d electron that really has none, as it does the metal SrVO₃, and VO₂, whose ions really pair.", "With a U, an order of the d orbitals can distort a crystal far more than it really does."], "caution": "Some of these results are doubtful; see the notes after them.", "values": {"band_gap_eV": 3.62, "gap_type": "indirect, but nearly direct", "valence_top_at": "zone-boundary point k = (0.5, 0, 0)", "conduction_bottom_at": "zone-boundary point k = (0.5, −0.5, 0)", "least_direct_gap_eV": 3.64, "least_direct_gap_at": "zone-boundary point k = (0.5, −0.5, 0)", "numerical_error_eV": 0.09, "band_gap_with_spin_orbit_eV": 3.6, "band_gap_in_r²SCAN_eV": 0.79, "distance_between_the_two_spins'_valence_tops_eV": 3.37, "distance_between_the_two_spins'_conduction_bottoms_eV": 0.7, "quasiparticle_weight_at_valence_top": 0.7, "quasiparticle_weight_at_conduction_bottom": 0.71}, "structure": {"cell": {"a": 4.8, "b": 4.819, "c": 4.965, "alpha": 97.98, "beta": 98.12, "gamma": 98.08}, "sites": [["Ba", "1a", 0, 0, 0], ["V", "1h", 0.5, 0.5, 0.5], ["F", "2i", 0.1991, 0.2696, 0.5763], ["F", "2i", 0.2604, 0.5737, 0.1971], ["F", "2i", 0.4234, 0.8065, 0.7354]], "relaxed_in": "r²SCAN+U (U = 1 eV on V)", "starting_structure": "a calculated one, made by putting other elements into a structure from the Materials Project or the Crystallography Open Database and relaxing it with the learned potential PET-OMat"}, "ground_state": {"method": "r²SCAN+U", "program": "our DFT code", "energy_above_hull_meV_per_atom": 0, "band_gap_eV": 1.34, "magnetic_order": "ferromagnetic", "kind_of_order_is_decided_in_this_method": false}, "notes_on_the_results": {"notes": ["Both edges belong to the majority spin.", "Other k-points, in another valley or along a flat band, lie so near an edge in energy that whether the gap is direct is too close to tell.", "The valence top of the majority spin lies 3.37 eV above the other spin's, and the conduction bottom of the majority spin lies 0.70 eV below the other spin's. The two bottoms lie 0.75 eV apart in r²SCAN+U and 0.72 eV apart in r²SCAN.", "By their charge within the atoms' spheres, the states at the top are 74% V d and 18% F p, and those at the bottom 78% V d and 10% F p. Those at the other spin's bottom are 79% V d. In these runs r²SCAN's own gap is 0.79 eV. The electrons' permittivity ε∞, in the RPA on r²SCAN's orbitals, is 2.5 on the finest mesh. The quasiparticles' weights Z are 0.70 at the top and 0.71 at the bottom.", "Convergence: meshes of 8, 12 and 27 k-points, with the screening and the empty bands cut off at 100 eV, put the two edge states 3.62 eV apart. Extrapolating the mesh changes that by −0.01 eV, and extrapolating the basis by +0.01 eV. These steps are numerical, and only their sum is G₀W₀'s gap. The basis's effect was found on a coarse mesh, with cutoffs of up to 400 eV, and carried to these states by a fit on their orbitals. The gap's numerical error is about ±0.09 eV, mostly from the basis. The error of the conduction bottoms' distance is about ±0.13 eV.", "With spin–orbit coupling and the spins along c, the gap is 3.60 eV and the two spins' conduction bottoms lie 0.71 eV apart. The shifts are those of like states in self-consistent r²SCAN+U, at the edges' k-points and others near them in energy. That run has a U of 4 eV, starts from the collinear filling of the d orbitals, and tries no other.", "The main G₀W₀ runs broaden the response by 0.1 eV, on 512 frequencies, and find the self-energy by VASP's spectral method, with their GW step on an unpatched build. Those for the basis's effect, of which only the differences are used, broaden it by 0.4 eV, on 128, with the same method and build. The numerical error has no term for either broadening, which can leave the gap too wide where the starting gap is narrow.", "The remaining notes are on the crystal's structure and ground state.", "The crystal's relaxation began in space group R-3 with 8 atoms in the primitive cell, and didn't keep that symmetry.", "The magnetic order is undecided, since the lowest states are too close to rank with confidence.", "The gap depends on the order: in r²SCAN+U and on the same k-points, another state, with opposed spins and no net moment, has a gap that is 0.11 eV wider."]}, "run_times": {"this_property": ["Our DFT code, r²SCAN+U single point with band energies (8 atoms, 392 k-points, bands at 17 k-points, spin-polarised): 14 s on 16 vCPUs (Intel Xeon)."]}}